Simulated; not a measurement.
{"formula": "GdCu2Sn2", "space_group": "P4/nmm", "property": "altermagnetism and spin splitting", "method": {"name": "r²SCAN", "program": "dft", "known_error": "Its classing of a given order agreed with a second analysis for all 137 antiferromagnets in our tests, so it is as sure as the calculated order and structure."}, "notes": ["The values leave out spin–orbit coupling.", "The remaining notes are on the crystal's structure and ground state.", "A real form can lie above another if it is made at high pressure or temperature. DFT can also misrank two forms, as r²SCAN puts rutile above anatase, and hcp Co above bcc.", "r²SCAN puts grey tin, the reference for Sn, about 0.1 eV per atom too far below white tin, the metal (against the real difference in Mehl et al., arXiv:2010.07168). So a metal's formation energy can be about 0.1 eV too high for each Sn atom, as our fit to measured intermetallics also finds, with a wide scatter. That changes its energy above the hull only where elemental Sn is a competing phase.", "r²SCAN can choose the wrong magnetic order in a metal."], "caution": "The crystal's structure or ground state is in some doubt; see the notes after the results.", "values": {"is_altermagnet": false, "largest_spin_moment_within_a_sphere_μB": 7.15}, "structure": {"origin_choice": 2, "cell": {"a": 4.382, "c": 10.632}, "sites": [["Gd", "2c", 0.25, 0.25, 0.2373], ["Cu", "2a", 0.75, 0.25, 0], ["Cu", "2c", 0.25, 0.25, 0.6376], ["Sn", "2b", 0.75, 0.25, 0.5], ["Sn", "2c", 0.25, 0.25, 0.8717]], "relaxed_in": "r²SCAN", "starting_structure": "a calculated one from the Materials Project"}, "ground_state": {"method": "r²SCAN", "program": "dft", "energy_above_hull_meV_per_atom": 20, "magnetic_order": "antiferromagnetic"}, "notes_on_the_results": {"notes": ["In the calculated order, spins are parallel out to 4.38 Å, and opposed in all of the Gd–Gd pairs at 5.92 Å and in none at 6.20 Å. The real crystal's pattern can be another.", "It isn't an altermagnet, since an inversion takes one spin's atoms to the other's, which makes the two spins' bands the same at every k-point. None of the orders that were searched is one.", "The remaining notes are on the crystal's structure and ground state.", "Another structure of this formula, one built by analogy with a form of GdCu₂Ge₂, in space group C2/m, lies 18 meV per atom below the crystal."]}}